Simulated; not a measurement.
{"formula": "CaMgCu2Ge2", "space_group": "P-3m1", "property": "Bader charges", "method": {"name": "r²SCAN, with Bader's analysis of the density", "program": "our DFT code", "known_error": "In our tests on over 100 crystals, our DFT code's and VASP's mean charges of an element differed by 0.01 e in the median, and by about 0.3 e at most, in perchlorates, where our DFT code's match a calculation with all the electrons."}, "notes": ["A Bader charge is not an oxidation state: in a salt it's usually smaller, and in an alloy it also counts how the atoms share the space.", "Our own script averages the atoms' charges, and gives any maximum of the density on a bond between two like atoms of a non-metal or metalloid to those atoms.", "Electrons between the atoms, as in an electride, count as an atom's unless the density has a maximum there."], "values": {"mean_charges_e": {"Ca": 1.39, "Mg": 1.62, "Cu": -0.51, "Ge": -1.0}, "mean_basin_volumes_Å3": {"Ca": 14.1, "Mg": 5.6, "Cu": 17.9, "Ge": 25.4}}, "structure": {"cell": {"a": 4.204, "c": 6.938}, "sites": [["Ca", "1a", 0, 0, 0], ["Mg", "1b", 0, 0, 0.5], ["Cu", "2d", "1/3", "2/3", 0.3177], ["Ge", "2d", "1/3", "2/3", 0.7212]], "relaxed_in": "r²SCAN", "starting_structure": "a calculated one from the Alexandria database"}, "ground_state": {"method": "r²SCAN", "program": "our DFT code", "energy_above_hull_meV_per_atom": 37, "magnetic_order": "none"}, "run_times": {"this_property": ["Our DFT code, r²SCAN single point with Bader charges (6 atoms, 972 k-points): 19 s on 4 vCPUs (AMD EPYC)."]}}